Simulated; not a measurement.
{"formula": "CH2N4", "space_group": "P1", "property": "lattice thermal conductivity", "of": {"temperature_K": 600}, "method": {"name": "the phonons' Boltzmann equation by relaxation times, with three-phonon and isotope scattering, and wave-like tunnelling between branches, on forces from r²SCAN+rVV10", "program": "The DFT code and phono3py 4.13, with our own scripts for the force constants", "known_error": "In our tests near 300 K, some in PBEsol, crystals that were too anharmonic for this method or had imaginary modes came out at 0.3 to 4 times the measured value."}, "notes": ["Hydrogen's zero-point motion is large, and its effect on the force constants is left out. An element's sites are numbered in the order in which the structure lists them.", "Wavevectors q are in the reciprocal axes of the conventional cell.", "The remaining notes are on the crystal's structure and ground state.", "In a crystal of molecules, the gap in r²SCAN+rVV10 was typically 35 to 45% narrower than by G₀W₀ in our tests."], "caution": "Some of these results are doubtful; see the notes after them.", "values": {"conductivity_W_per_m_K": null}, "structure": {"cell": {"a": 3.505, "b": 4.674, "c": 4.889, "alpha": 107.9, "beta": 107.6, "gamma": 98.49}, "sites": [["C", "1a", 0, 0, 0], ["H", "1a", 0.1217, 0.1305, 0.4937], ["H", "1a", 0.7945, 0.7685, 0.8949], ["N", "1a", 0.1347, 0.1655, 0.8563], ["N", "1a", 0.1579, 0.1718, 0.3014], ["N", "1a", 0.3786, 0.4423, 0.0782], ["N", "1a", 0.3929, 0.4483, 0.3467]], "relaxed_in": "r²SCAN+rVV10", "starting_structure": "a measured one from the Crystallography Open Database"}, "ground_state": {"method": "r²SCAN+rVV10", "program": "dft", "energy_above_hull_meV_per_atom": 330, "magnetic_order": "none"}, "notes_on_the_results": {"notes": ["The conductivity isn't settled, since the fitted force constants give imaginary phonons, among them a long sound wave of 11i cm⁻¹ at q = (1/12, −1/12, 0) (in the Brillouin zone of P1), with 80% of its kinetic energy on N (20% on N2 and 20% on N4) and 17% on C, so the crystal may be unstable at 0 K in this method, though the error from the fit or the k-points can be as large in a soft mode.", "With the imaginary modes simply left out, phono3py gives 1.6 W/(m K) at 600 K, as a mean over directions, with principal values from 0.51 to 3.0. That is by relaxation times and tunnelling, and without four-phonon scattering. It may be far off, and counts as no value. In our test in DFT, five real crystals with modes of up to 110i cm⁻¹ came out at 0.3 to 1.9 times their measured conductivities.", "In its harmonic spectrum, by frozen waves, a mode at Γ or on the zone's boundary is too soft, beside the calculation's noise, to be sure of its frequency or that it's real.", "The remaining notes are on the crystal's structure and ground state.", "Its volume ends 8% smaller than in the measured structure from which it began. The calculation leaves out thermal and zero-point expansion."]}, "run_times": {"this_property": ["Drawing of randomly displaced supercells: 2 s on 4 vCPUs (Intel Xeon).", "r²SCAN+rVV10 single point, 298 runs: from 4 s (21 atoms, 12 k-points) to 25 s (28 atoms, 18 k-points) on 4 vCPUs, summing to 41 min.", "r²SCAN+rVV10 single point, 2 runs (35 atoms, 18 k-points): 5 to 6 s each on 16 vCPUs.", "r²SCAN DFPT permittivity and Born charges with their ground state (7 atoms, 144 k-points, further k-points of its own for the field's response): 5 s on 16 vCPUs (AMD EPYC).", "phono3py, harmonic phonons, after a fit of force constants to given forces (7 atoms, 1,573 q-points): 4.6 min on 16 vCPUs (AMD EPYC).", "phono3py, phonon Boltzmann transport by relaxation times with three-phonon scattering, after a fit of force constants to given forces (7 atoms, 1,573 q-points): 15 min on 16 vCPUs (AMD EPYC).", "Together these used 8.0 vCPU-hours."]}}